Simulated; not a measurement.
{"formula": "Y6Mg23Au", "space_group": "Fm-3m", "property": "relaxed structure and formation energy", "method": {"name": "r²SCAN", "program": "dft", "known_error": "On alloys and other crystals with few anions or none in our tests, it missed measured formation enthalpies by 0.05 eV per atom and volumes by 1.5% on average. Its competing phases and elements may have used any of our builds. Put on one zero, their energies agreed within 0.13 meV per atom in nine of ten, but about one magnetic run in fifty ended in another state."}, "notes": ["A learned potential took the relaxation's first steps, and DFT finished it. No distortion of lower symmetry was looked for, except any that an order of spins or orbitals brings, so the crystal may be unstable against one.", "The values with spin–orbit coupling rest on a further run, with no atom moved. All the others leave it out.", "The hull is built from a list of measured and predicted phases of these elements, in the same method. Most of those were relaxed by a learned potential and then loosely by DFT, which in a few left the potential's cell as it was.", "In our tests the cohesive energies of 22 transition metals missed by 0.4 eV per atom on average, and a compound carries its elements' errors in proportion.", "The states at the Fermi level are averaged over about 0.1 eV.", "A label such as Mg1 counts that element's sites, in the structure's order.", "The formation energy is relative to hcp Y (ferromagnetic in r²SCAN, unlike the real metal; the moments lower that metal by about 40 meV per Y atom), hcp Mg and fcc Au.", "Our list of phases has no other structure of this formula, so none was compared."], "structure": {"cell": {"a": 14.333}, "sites": [["Y", "24e", 0.2989, 0, 0], ["Mg", "4a", 0, 0, 0], ["Mg", "24d", 0, 0.25, 0.25], ["Mg", "32f", 0.1211, 0.1211, 0.1211], ["Mg", "32f", 0.3307, 0.3307, 0.3307], ["Au", "4b", 0.5, 0.5, 0.5]], "relaxed_in": "r²SCAN", "before_relaxation": {"source": "a guess, made by putting other elements into another crystal's structure, and relaxing or resizing it with learned potentials", "space_group": "Fm-3m", "cell": {"a": 14.326}, "sites": [["Y", "24e", 0.2972, 0, 0], ["Mg", "4a", 0, 0, 0], ["Mg", "24d", 0, 0.25, 0.25], ["Mg", "32f", 0.12, 0.12, 0.12], ["Mg", "32f", 0.3298, 0.3298, 0.3298], ["Au", "4b", 0.5, 0.5, 0.5]]}}, "values": {"formation_energy_eV_per_atom": -0.135, "energy_above_hull_meV_per_atom": 9, "cohesive_energy_eV_per_atom": 2.39, "band_gap_eV": 0.0, "states_at_fermi_level_per_eV_per_atom": 0.75, "unenhanced_sommerfeld_coefficient_mJ_per_K2_per_mol_of_atoms": 1.78, "density_g_per_cm3": 2.91, "volume_Å3_per_atom": 24.54, "magnetic_order": "none", "formation_energy_with_spin_orbit_eV_per_atom": -0.141, "band_gap_with_spin_orbit_eV": 0.0, "states_at_fermi_level_with_spin_orbit_per_eV_per_atom": 0.71, "dimensions_of_bonding": 3, "is_polar": false, "nearest_neighbours_Å": {"Y–Au": 2.88, "Mg–Mg": 2.93}, "neighbours": {"Y": "1 Au at 2.88 Å and 12 Mg (4 at 3.46, 4 at 3.54 and 4 at 3.65 Å)", "Mg1": "8 Mg at 3.01 Å [cube]", "Mg2": "8 Mg (4 at 2.93 and 4 at 3.14 Å) and 4 Y at 3.65 Å [icosahedron]", "Mg3": "10 Mg at 3.01 to 3.47 Å and 3 Y at 3.54 Å", "Mg4": "9 Mg (3 at 2.93, 3 at 3.16 and 3 at 3.27 Å) and 3 Y at 3.46 Å [icosahedron]", "Au": "6 Y at 2.88 Å [octahedron]"}, "lowest_mixture_of_other_formulas": [{"formula": "Y2Mg7", "space_group": "Cmcm", "share_of_atoms": 0.75, "formation_energy_eV_per_atom": -0.092, "structure_is_by_analogy": true}, {"formula": "Y5Mg16Au5", "space_group": "Cmcm", "share_of_atoms": 0.173, "formation_energy_eV_per_atom": -0.437, "structure_is_by_analogy": true}, {"formula": "Mg", "share_of_atoms": 0.077}], "energy_above_that_mixture_meV_per_atom": 9}, "notes_on_the_results": {"notes": ["The relaxed crystal is itself among the listed phases, one built by analogy with a form of Ce₆Mg₂₃P.", "No lower state came from starting with parallel or opposed spins."]}, "run_times": {"relaxation_and_ground_state": ["The learned potential PET-MAD, first guess at the structure, which DFT may not use (30 atoms): 9 s on 4 vCPUs (AMD EPYC).", "r²SCAN single point, 2 runs (30 atoms): 26 s (4×4×4 k-mesh, light settings) and 72 s (16 k-points, spin-polarised) on 4 vCPUs (Intel Xeon).", "r²SCAN single point, 8 runs: from 9 s (30 atoms, 4×4×4 k-mesh, spin-polarised, light settings) to 75 s (60 atoms, 32 k-points, spin-polarised, light settings) on 16 vCPUs, summing to 4.7 min.", "r²SCAN relaxation (30 atoms, 4×4×4 k-mesh, 4 steps): 14 s on 16 vCPUs (Intel Xeon).", "r²SCAN single point with band energies (30 atoms, 4×4×4 k-mesh, bands at 32 k-points): 24 s on 16 vCPUs (Intel Xeon).", "r²SCAN single point with density of states (30 atoms, 3×3×3 k-mesh, 6×6×6 k-mesh for the density of states): 14 s on 16 vCPUs (Intel Xeon).", "r²SCAN+SOC single point with density of states (30 atoms, 3×3×3 k-mesh, 6×6×6 k-mesh for the density of states): 38 s on 16 vCPUs (Intel Xeon).", "Together these used 1.8 vCPU-hours."]}}